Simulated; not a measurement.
{"formula": "LaSbAs2", "space_group": "Cm", "property": "plasma frequency and Fermi velocity", "method": {"name": "r²SCAN+rVV10", "program": "The DFT code and BoltzTraP2 26.3.1", "known_error": "In our tests on 28 metals, its plasma frequencies missed the measured ones by 13% in the median and were mostly too high, most of all in the magnets Fe and FeSn, at 1.7 and 2.6 times the measured."}, "caution": "Some of these results are doubtful; see the notes after them.", "structure": {"cell": {"a": 11.55, "b": 4.105, "c": 4.436, "beta": 92.08}, "sites": [["La", "2a", 0, 0, 0], ["Sb", "2a", 0.2308, 0, 0.546], ["As", "2a", 0.452, 0, 0.4962], ["As", "2a", 0.7192, 0, 0.9602]], "relaxed_in": "r²SCAN+rVV10", "starting_structure": "a calculated one from the Alexandria database"}, "values": {"plasma_frequency_eV": null, "rms_fermi_velocity_1e5_m_per_s": null, "resistivity_times_mean_free_path_1e-16_ohm_m2": null}, "ground_state": {"method": "r²SCAN+rVV10", "program": "dft", "energy_above_hull_meV_per_atom": 21, "magnetic_order": "none"}, "notes_on_the_results": {"notes": ["The sums over the Fermi surface are at 300 K, without spin–orbit coupling. The plasma frequency is Drude's, unscreened. All electrons are taken to have one mean free path λ, which isn't calculated. Correlations that make electrons heavier are left out. The figures below failed a check, so they are only a guide, and aren't given as values.", "The plasma frequency is 0.78 eV along b, 0.72 along c and 0.23 normal to the bc plane, with a root mean square of 0.63. The root-mean-square velocity is 5.60 × 10⁵ m/s. On their own k-mesh, these sums have 0.013 states per eV and atom at the Fermi level.", "The resistivity times λ is 504 × 10⁻¹⁶ Ω m² along b, 528 along c and 3900 normal to the bc plane, with a harmonic mean of 726. A product of over 999 isn't given as a value, since it is only rough, and the k-mesh's noise can make it far too low.", "With under 0.02 states per eV and atom at the Fermi level the sums are unsure, since the k-meshes may miss or misjudge such small pockets of carriers.", "These figures aren't quite converged: between the two densest k-meshes that were used, the lowest, the middle and the highest plasma frequency differ by 0.00, 0.02 and 0.05 eV, and their root mean square by 5%.", "These figures fail our check of the slopes at some points, where the interpolated ones are about 6% too shallow.", "The remaining notes are on the crystal's structure and ground state.", "The ground state's bands, in r²SCAN+rVV10, touch or overlap only slightly, and that functional can close a real gap."]}, "run_times": {"this_property": ["r²SCAN+rVV10 single point with band energies (4 atoms, 200 k-points, bands at 189 k-points): 18 s on 4 vCPUs (AMD EPYC).", "r²SCAN+rVV10 single point with band energies, 12 runs (4 atoms, 200 k-points): from 7 s (bands at 320 k-points) to 36 s (bands at 2,848 k-points) on 16 vCPUs (AMD EPYC), summing to 4.2 min.", "BoltzTraP2, band interpolation and Boltzmann transport, 3 runs (4 atoms, 3 bands): from 3 s (189 irreducible k-points) to 9 s (1,414 irreducible k-points) on 4 vCPUs (AMD EPYC), summing to 16 s.", "BoltzTraP2, band interpolation and Boltzmann transport, 2 runs (4 atoms, 3 bands): 37 s (4,129 irreducible k-points) and 6.9 min (11,393 irreducible k-points) on 32 vCPUs.", "Together these used 5.2 vCPU-hours."]}}